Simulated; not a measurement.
{"formula": "CaSO4", "space_group": "P6_222", "property": "Seebeck coefficient against doping and temperature", "of": {"carriers": "electrons"}, "method": {"name": "Boltzmann equation at a constant relaxation time, on HSE06's bands with spin–orbit coupling, as our own script fitted them to its levels and r²SCAN's", "program": "The DFT code and BoltzTraP2 26.3.1", "known_error": "In our only tests with gaps over 1 eV in r²SCAN, on three oxides and TiCoSb, whose gaps reach 2.2 eV, it fell short of all 14 measured coefficients, typically by a third."}, "notes": ["BoltzTraP2 interpolated the bands from 37 k-points that symmetry leaves distinct, and misses further points near the edges by about 2 meV.", "Each mass is that of one parabolic band with as many electrons and the same conductivity or Seebeck coefficient.", "The values without an axis are for grains of all orientations side by side.", "While one sign of carrier conducts, the coefficient depends on how the relaxation time changes with energy, and not on its length. The second set of values has scattering in proportion to the density of states, which in doped crystals missed measurements by more, nearly always falling short, and sometimes had the wrong sign.", "The highest power factor is sought among the dopings of 10¹⁷ to 10²¹ per cm³ that give the coefficient the carriers' own sign, and leave the Fermi level within 0.5 eV of the gap.", "Doping only moves the Fermi level in the static crystal's bands, which is crude at 10²¹ per cm³. Phonon drag and polarons are left out, and whether the crystal can be so doped or so heated isn't calculated.", "The remaining notes are on the crystal's structure and ground state.", "A real form can lie above another if it is made at high pressure or temperature. DFT can also misrank two forms, as r²SCAN puts rutile above anatase, and hcp Co above bcc.", "The gap in r²SCAN is typically 20 to 30% too narrow, by our tests."], "caution": "Some of these results are doubtful; see the notes after them.", "values": {"net_doping_per_cm3": [1e+18, 1e+19, 1e+20, 1e+21], "seebeck_coefficient_microvolt_per_K": {"300 K": [-434, -241, -85, null], "600 K": [-524, -328, -147, null], "900 K": [-578, -380, -192, -63]}, "seebeck_coefficient_with_scattering_by_density_of_states_microvolt_per_K": {"300 K": [-384, -196, -57, null], "600 K": [-475, -280, -107, null], "900 K": [-526, -330, -145, -33]}, "seebeck_coefficient_by_axis_microvolt_per_K": {"a": {"300 K": [-434, -241, -84, null], "600 K": [-524, -327, -147, null], "900 K": [-578, -380, -193, -62]}, "c": {"300 K": [-434, -241, -86, null], "600 K": [-525, -328, -147, null], "900 K": [-578, -380, -192, -66]}}, "conductivity_over_relaxation_time_1e18_per_ohm_m_s": {"300 K": [0.044, 0.44, 4.2, null], "600 K": [0.043, 0.42, 4.1, null], "900 K": [0.041, 0.41, 4.0, 34]}, "conductivity_over_relaxation_time_by_axis_1e18_per_ohm_m_s": {"a": {"300 K": [0.044, 0.44, 4.2, null], "600 K": [0.042, 0.42, 4.1, null], "900 K": [0.041, 0.41, 4.0, 34]}, "c": {"300 K": [0.044, 0.44, 4.3, null], "600 K": [0.043, 0.43, 4.2, null], "900 K": [0.042, 0.41, 4.1, 34]}}, "fermi_level_above_the_conduction_band_bottom_eV": {"300 K": [-0.06, 0.0, 0.12, null], "600 K": [-0.19, -0.06, 0.1, null], "900 K": [-0.33, -0.15, 0.07, 0.5]}, "conductivity_mass_in_electron_masses": {"300 K": [0.64, 0.64, 0.66, null], "600 K": [0.66, 0.66, 0.68, null], "900 K": [0.69, 0.69, 0.7, 0.83]}, "seebeck_mass_in_electron_masses": {"300 K": [0.63, 0.63, 0.64, null], "600 K": [0.63, 0.63, 0.64, null], "900 K": [0.64, 0.64, 0.64, 0.72]}, "highest_power_factor_over_relaxation_time_1e10_W_per_m_K2_s": {"300 K": 3.3, "600 K": 9.0, "900 K": 16}, "doping_at_that_power_factor_per_cm3": {"300 K": 4e+19, "600 K": 1e+20, "900 K": 2e+20}, "seebeck_coefficient_at_that_power_factor_microvolt_per_K": {"300 K": -131, "600 K": -137, "900 K": -138}, "gap_of_these_bands_eV": 7.6}, "structure": {"cell": {"a": 6.987, "c": 6.28}, "sites": [["Ca", "3c", 0.5, 0, 0], ["S", "3d", 0.5, 0, 0.5], ["O", "12k", 0.1363, 0.4472, 0.3082]], "relaxed_in": "r²SCAN", "starting_structure": "a measured one from the Crystallography Open Database"}, "ground_state": {"method": "r²SCAN", "program": "dft", "energy_above_hull_meV_per_atom": 13, "magnetic_order": "none"}, "notes_on_the_results": {"notes": ["The bands are r²SCAN's, corrected by a fit to HSE06's own levels at 36 k-points. Near the edges the fit misses a point that is left out of it by about 6 meV, on average.", "The bands have a gap of 7.60 eV, against a gap of 6.54 eV in r²SCAN with spin–orbit coupling.", "Within 0.3 eV of their bottom, the conduction bands have minima at Γ (one valley).", "A null Seebeck coefficient at one doping is where the Fermi level would lie over 0.5 eV beyond the gap, which wasn't calculated.", "The remaining notes are on the crystal's structure and ground state.", "The crystal lies 13 meV per atom above another structure of this formula, a measured one (COD 9017811) in space group Cmcm."]}, "run_times": {"this_property": ["r²SCAN+SOC single point with band energies, 3 runs (18 atoms, 4×4×4 k-mesh): from 10 s (bands at 6 k-points) to 26 s (bands at 37 k-points) on 16 vCPUs (AMD EPYC), summing to 59 s.", "Gaussian-process model of a hybrid's correction to the bands, 3 runs: 1 s each on 4 vCPUs (Intel Xeon), summing to 3 s.", "HSE06+SOC single point with band energies, 3 runs (18 atoms, 3×3×3 k-mesh, light settings): from 4.1 min (bands at 9 k-points) to 6.3 min (bands at 12 k-points) on 16 vCPUs (AMD EPYC), summing to 15 min.", "BoltzTraP2, band interpolation and Boltzmann transport (18 atoms, 22 bands, 37 irreducible k-points): 6 s on 4 vCPUs (Intel Xeon).", "BoltzTraP2, band interpolation and search for valleys (18 atoms, 22 bands, 37 irreducible k-points): 4 s on 4 vCPUs (Intel Xeon).", "Together these used 4.4 vCPU-hours."]}}